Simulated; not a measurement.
{"material": "amorphous SiO₂/largely crystalline HfO₂ with an oxide layer of 75% Zr and 25% Ga", "family": "dipole layers between amorphous silica and largely crystalline hafnia", "design": {"dopant": "Ga", "codopant": "Zr", "share": 75}, "added_cations_1e14_per_cm2": {"Ga": 1.81, "Zr": 5.44}, "method": "Learned potentials made this structure. NEP89 quenched the two films, and PET-MAD relaxed them, and then, with every mass set to 25 u, melted the middle of the stack at 5000 K, held it at 3200 K for 4.5 ps, cooled it to 1400 K in 9 ps and then to 100 K, and relaxed it. r²SCAN at 500 eV (PAW, Γ point, dipole correction) then relaxed it for up to 12 steps, towards 0.12 eV/Å. Atoms tagged 0 stayed where the potentials put them, and those tagged 2 moved as one body. The undoped stacks' and crystalline oxides' values were calculated beforehand in the DFT code, with the same PAW files. A threshold shift is the vacuum step of a blank, which is the same stack with a layer of HfO₂, less this stack's.", "check_against_measurements": "This method missed its check: for six elements, differences between mean shifts were 0.32 V off, where 0.25 was allowed and predicting no change gives 0.44. That supports a large change's direction, and not its size. The other quantities are unchecked. No measured shift was compared for Ga. No measured shift was compared for Zr.", "limits": "There is no silicon channel, gate metal or fixed charge, and the layer was put at the interface by hand. The potentials have no explicit long-range electrostatics. PET-MAD's energies favour large dipoles more than r²SCAN's do, so it probably exaggerates differences between layers. The slab's free faces can set its gap. The melt's height is fixed by an assumed volume for each oxide, which the added thickness mostly repeats.", "note": "This is one small glass. Its step scatters from glass to glass by 0.6 to 1.2 V, depending on the layer, so only the mean of many is a prediction. A state's shares are as the DFT code divides it among the atoms, and another division would give other shares.", "zero_of_the_shifts": "The blank only adds HfO₂ to HfO₂, which should shift nothing, yet its vacuum step lies 0.26 ± 0.05 V from that of the stack with no layer, for an unknown cause. So the zero of these shifts is unsure by about that much, and those from the blank were mostly more negative than the measured ones. This layer's mean shift is negative from the blank and positive from the stack with no layer, so the calculation doesn't show which way it moves a threshold.", "threshold_shift_of_all_cells_V": {"mean": -0.152, "standard_error": 0.068, "cells": 128, "mean_from_the_stack_with_no_layer": 0.113}, "r2SCAN": {"vacuum_step_hafnia_less_silica_eV": -1.364, "slab_gap_eV": 4.226, "highest_filled_state_shares": {"O": 0.96, "Si": 0.03, "Hf": 0.0, "Zr": 0.01, "Ga": 0.0}, "lowest_empty_state_shares": {"O": 0.39, "Si": 0.0, "Hf": 0.57, "Zr": 0.03, "Ga": 0.0}, "threshold_shift_V": 0.63, "largest_force_left_eV_per_angstrom": 0.12, "dopants": {"Ga": {"effective_coordination_number": 4.08, "oxygen_bond_angstrom": 1.861, "share_of_its_oxygens_on_Si": 0.11, "share_of_its_oxygens_on_Hf": 0.78}, "Zr": {"effective_coordination_number": 4.84, "oxygen_bond_angstrom": 2.065, "share_of_its_oxygens_on_Si": 0.58, "share_of_its_oxygens_on_Hf": 0.38}}, "Si_O_Si_bridges": 40, "oxygens_on_one_Si": 15, "O_O_bonds": 0}, "structure_from_the_learned_potentials": {"cell_angstrom": [10.5, 10.5, 29.0], "elements": "O O Si O O O O O O O Si O O O Si Si O O Si Si O O Si Si O O Si O Si Si O Si Si Si Si Si O Si Si O Si O Si O O O O O Si O O O O O O Si O O O O O O O Si O O Si O O O O O O Hf Hf Hf O O O Hf O O O O O Hf O O O Hf Hf Hf O O O Hf O O O O O Hf O O O O O O O Hf O O O O Hf O Hf O O Hf Hf O O O Hf O O O O O Hf O Hf Hf Hf Hf O Hf O O O Hf O Hf Zr O O O O O O Ga Ga Zr Zr O O O O O Zr O O O Zr O Zr", "tags": "10100010110100101111011010000011100011111111101011110000100000100001011122112221211122111112122221211212212122121111121221112222222111121112222111111111111111111111111", "positions_angstrom": [[8.328, 8.517, 10.144], [10.096, 2.97, 6.174], [0.146, 0.272, 14.389], [10.276, 7.886, 8.297], [8.275, 9.634, 7.654], [0.673, 5.413, 7.416], [9.391, 3.405, 11.176], [6.567, 9.819, 5.509], [1.233, 6.397, 9.855], [9.842, 9.603, 11.774], [7.968, 6.648, 6.523], [5.302, 6.033, 13.407], [10.433, 0.871, 7.718], [6.603, 4.826, 8.515], [4.718, 6.493, 11.96], [10.237, 1.318, 6.164], [6.463, 2.467, 14.862], [4.503, 0.964, 13.623], [3.614, 2.149, 12.915], [1.931, 5.456, 10.998], [8.426, 7.992, 5.667], [10.447, 1.148, 13.018], [1.084, 2.925, 14.732], [3.906, 7.888, 8.073], [3.099, 6.314, 11.754], [9.047, 0.356, 5.539], [1.273, 0.52, 8.549], [5.052, 3.951, 6.693], [8.095, 9.594, 6.041], [8.754, 8.41, 8.606], [4.421, 3.52, 13.095], [2.887, 9.414, 10.452], [3.104, 2.682, 9.853], [2.573, 0.771, 6.01], [4.541, 2.48, 7.144], [5.128, 10.182, 6.174], [5.879, 0.592, 11.038], [6.96, 1.767, 10.819], [8.667, 8.476, 11.725], [7.464, 9.02, 12.672], [6.597, 4.806, 10.194], [5.123, 8.044, 11.918], [9.622, 0.707, 11.704], [2.632, 4.202, 10.173], [0.752, 5.148, 12.038], [2.347, 10.496, 7.445], [2.202, 2.384, 13.733], [4.578, 6.407, 7.924], [9.305, 2.615, 9.782], [6.375, 3.294, 10.892], [5.323, 5.665, 10.699], [3.36, 1.982, 11.304], [7.896, 7.128, 8.092], [5.435, 1.147, 6.856], [3.135, 2.264, 6.348], [9.962, 4.317, 7.136], [7.859, 1.9, 9.453], [4.354, 2.448, 8.751], [2.32, 7.533, 7.834], [6.473, 6.124, 6.166], [8.878, 5.3, 6.413], [1.109, 0.936, 5.329], [3.908, 8.598, 9.541], [0.96, 6.769, 8.309], [9.624, 3.639, 8.583], [4.681, 8.892, 7.059], [5.628, 5.337, 7.316], [1.869, 1.923, 9.119], [3.78, 10.468, 5.25], [1.449, 9.895, 14.477], [10.165, 1.248, 10.255], [1.535, 9.882, 9.737], [5.793, 5.768, 21.739], [7.048, 2.266, 23.321], [5.662, 0.843, 15.712], [5.935, 2.098, 19.542], [8.516, 5.77, 21.926], [5.794, 2.266, 21.739], [5.756, 0.517, 23.696], [3.209, 7.568, 17.991], [5.754, 7.523, 23.695], [1.825, 7.602, 19.528], [1.972, 4.249, 19.538], [9.829, 7.534, 20.064], [0.501, 4.018, 23.687], [9.632, 7.518, 22.214], [9.871, 5.938, 18.016], [7.007, 7.726, 19.522], [7.809, 4.347, 13.897], [3.383, 0.498, 18.238], [8.748, 0.822, 18.298], [7.05, 9.265, 23.321], [7.736, 2.618, 18.946], [3.268, 2.269, 21.935], [5.796, 9.263, 21.737], [9.63, 4.018, 22.213], [0.502, 0.518, 23.688], [4.554, 7.506, 20.142], [8.518, 9.267, 21.927], [4.319, 5.851, 18.156], [3.124, 7.769, 16.045], [4.38, 7.521, 22.225], [7.097, 0.212, 19.369], [8.197, 7.516, 23.744], [2.942, 4.018, 23.747], [7.44, 5.48, 18.64], [5.754, 4.02, 23.696], [9.905, 4.122, 20.015], [8.195, 4.018, 23.739], [1.793, 9.267, 23.321], [7.874, 1.175, 16.46], [0.5, 7.518, 23.688], [4.532, 9.17, 18.14], [10.246, 2.173, 18.133], [5.733, 5.85, 19.603], [1.921, 9.502, 17.715], [1.012, 2.385, 19.596], [0.544, 5.762, 21.731], [7.912, 5.458, 10.857], [1.794, 5.766, 23.319], [7.049, 5.768, 23.32], [9.534, 9.343, 18.155], [4.57, 0.546, 20.081], [1.892, 0.511, 19.736], [9.631, 0.519, 22.215], [3.266, 9.271, 21.935], [2.941, 0.519, 23.75], [3.266, 5.77, 21.933], [0.54, 2.266, 21.733], [8.197, 0.517, 23.742], [4.382, 0.519, 22.226], [9.86, 0.503, 20.12], [8.52, 7.486, 18.284], [0.608, 9.365, 19.531], [5.762, 9.25, 19.694], [4.382, 4.02, 22.224], [1.767, 5.864, 17.475], [3.102, 4.247, 17.454], [5.066, 3.931, 19.946], [0.543, 9.263, 21.733], [8.514, 2.267, 21.927], [1.795, 2.268, 23.319], [2.94, 7.518, 23.748], [0.756, 5.851, 19.577], [9.227, 5.014, 12.337], [10.313, 3.894, 14.298], [8.958, 4.046, 16.62], [2.634, 2.369, 18.11], [1.666, 3.872, 15.922], [6.246, 9.744, 14.695], [9.342, 9.9, 14.765], [8.704, 4.127, 18.545], [2.53, 9.433, 15.807], [0.067, 5.402, 16.128], [8.217, 8.324, 14.684], [9.075, 7.175, 12.599], [8.098, 1.264, 11.956], [3.689, 0.339, 16.155], [5.245, 1.544, 17.736], [0.185, 1.646, 15.364], [5.594, 4.343, 14.381], [9.75, 6.856, 15.222], [4.491, 4.176, 16.041], [3.301, 9.831, 11.87], [5.477, 9.842, 12.592], [7.671, 7.948, 16.536], [8.499, 2.782, 15.16]]}, "structure_after_r2SCAN": {"cell_angstrom": [10.5, 10.5, 29.0], "elements": "O O Si O O O O O O O Si O O O Si Si O O Si Si O O Si Si O O Si O Si Si O Si Si Si Si Si O Si Si O Si O Si O O O O O Si O O O O O O Si O O O O O O O Si O O Si O O O O O O Hf Hf Hf O O O Hf O O O O O Hf O O O Hf Hf Hf O O O Hf O O O O O Hf O O O O O O O Hf O O O O Hf O Hf O O Hf Hf O O O Hf O O O O O Hf O Hf Hf Hf Hf O Hf O O O Hf O Hf Zr O O O O O O Ga Ga Zr Zr O O O O O Zr O O O Zr O Zr", "tags": "10100010110100101111011010000011100011111111101011110000100000100001011122112221211122111112122221211212212122121111121221112222222111121112222111111111111111111111111", "positions_angstrom": [[8.349, 8.617, 10.12], [10.096, 2.97, 6.174], [0.102, 0.312, 14.339], [10.276, 7.886, 8.297], [8.275, 9.634, 7.654], [0.673, 5.413, 7.416], [9.3, 3.384, 11.164], [6.567, 9.819, 5.509], [1.21, 6.414, 9.856], [9.845, 9.703, 11.815], [7.968, 6.648, 6.523], [5.331, 6.158, 13.33], [10.433, 0.871, 7.718], [6.603, 4.826, 8.515], [4.732, 6.562, 11.878], [10.237, 1.318, 6.164], [6.552, 2.538, 14.491], [4.589, 1.096, 13.429], [3.632, 2.243, 12.769], [1.964, 5.477, 10.96], [8.426, 7.992, 5.667], [10.066, 1.316, 13.123], [1.166, 2.918, 14.6], [3.906, 7.888, 8.073], [3.111, 6.38, 11.693], [9.047, 0.356, 5.539], [1.273, 0.52, 8.549], [5.052, 3.951, 6.693], [8.095, 9.594, 6.041], [8.754, 8.41, 8.606], [4.344, 3.661, 12.976], [2.891, 9.437, 10.46], [3.082, 2.716, 9.783], [2.573, 0.771, 6.01], [4.541, 2.48, 7.144], [5.128, 10.182, 6.174], [5.785, 0.569, 10.8], [6.855, 1.761, 10.659], [8.724, 8.526, 11.673], [7.491, 8.992, 12.614], [6.59, 4.82, 10.169], [5.173, 8.093, 11.74], [9.485, 0.779, 11.696], [2.657, 4.244, 10.106], [0.811, 5.1, 11.997], [2.347, 10.496, 7.445], [2.18, 2.337, 13.518], [4.578, 6.407, 7.924], [9.254, 2.619, 9.755], [6.336, 3.302, 10.828], [5.317, 5.675, 10.66], [3.375, 1.986, 11.192], [7.896, 7.128, 8.092], [5.435, 1.147, 6.856], [3.135, 2.264, 6.348], [9.962, 4.317, 7.136], [7.821, 1.923, 9.347], [4.354, 2.448, 8.751], [2.32, 7.533, 7.834], [6.473, 6.124, 6.166], [8.878, 5.3, 6.413], [1.109, 0.936, 5.329], [3.884, 8.633, 9.52], [0.96, 6.769, 8.309], [9.624, 3.639, 8.583], [4.681, 8.892, 7.059], [5.628, 5.337, 7.316], [1.832, 1.955, 9.08], [3.78, 10.468, 5.25], [1.404, 9.947, 14.123], [10.108, 1.268, 10.266], [1.534, 9.916, 9.762], [5.846, 5.888, 21.379], [7.101, 2.386, 22.96], [5.619, 0.987, 15.389], [5.955, 2.21, 19.184], [8.569, 5.89, 21.565], [5.846, 2.386, 21.378], [5.809, 0.637, 23.335], [3.25, 7.681, 17.596], [5.807, 7.642, 23.334], [1.882, 7.72, 19.171], [2.044, 4.363, 19.232], [9.889, 7.635, 19.722], [0.554, 4.138, 23.326], [9.685, 7.638, 21.853], [9.945, 5.994, 17.72], [7.055, 7.825, 19.209], [7.881, 4.501, 13.728], [3.393, 0.585, 17.898], [8.789, 0.917, 17.991], [7.103, 9.384, 22.96], [7.764, 2.721, 18.649], [3.321, 2.389, 21.574], [5.849, 9.383, 21.377], [9.683, 4.138, 21.852], [0.555, 0.637, 23.327], [4.6, 7.627, 19.786], [8.571, 9.387, 21.566], [4.406, 6.004, 17.784], [3.194, 7.897, 15.657], [4.433, 7.641, 21.864], [7.123, 0.321, 19.003], [8.25, 7.636, 23.383], [2.995, 4.138, 23.386], [7.517, 5.562, 18.353], [5.807, 4.14, 23.335], [9.965, 4.236, 19.698], [8.248, 4.138, 23.379], [1.846, 9.387, 22.96], [7.946, 1.322, 16.162], [0.553, 7.638, 23.327], [4.572, 9.288, 17.771], [10.262, 2.328, 17.849], [5.787, 5.976, 19.249], [1.934, 9.584, 17.351], [1.067, 2.482, 19.271], [0.597, 5.882, 21.37], [7.914, 5.492, 10.781], [1.847, 5.886, 22.959], [7.102, 5.888, 22.96], [9.548, 9.424, 17.83], [4.606, 0.644, 19.73], [1.923, 0.588, 19.392], [9.684, 0.639, 21.854], [3.318, 9.39, 21.574], [2.994, 0.639, 23.389], [3.319, 5.89, 21.573], [0.594, 2.386, 21.372], [8.25, 0.637, 23.382], [4.435, 0.639, 21.866], [9.909, 0.616, 19.767], [8.574, 7.528, 18.002], [0.65, 9.452, 19.164], [5.798, 9.356, 19.332], [4.435, 4.14, 21.863], [1.854, 5.968, 17.158], [3.202, 4.34, 17.221], [5.076, 4.049, 19.549], [0.596, 9.383, 21.372], [8.567, 2.387, 21.566], [1.848, 2.388, 22.958], [2.993, 7.638, 23.388], [0.838, 5.961, 19.25], [9.265, 5.072, 12.234], [10.394, 3.887, 14.162], [9.002, 4.129, 16.327], [2.691, 2.467, 17.842], [1.809, 3.932, 15.688], [6.199, 9.843, 14.511], [9.379, 9.886, 14.816], [8.78, 4.189, 18.221], [2.553, 9.54, 15.424], [0.152, 5.438, 15.859], [8.27, 8.309, 14.546], [9.185, 7.207, 12.455], [7.92, 1.214, 11.832], [3.63, 0.489, 15.817], [5.261, 1.632, 17.393], [0.37, 1.638, 15.322], [5.668, 4.418, 14.194], [9.789, 6.902, 15.014], [4.651, 4.148, 15.875], [3.317, 9.836, 11.881], [5.509, 9.881, 12.446], [7.587, 7.925, 16.313], [8.558, 2.819, 14.873]]}, "run_times": ["melt and quench of 2 cells with the learned potential PET-MAD, 64 runs (167 atoms): 3,161 to 8,061 s each on 4 vCPUs (AMD EPYC).", "r²SCAN relaxation, 128 runs (167 atoms): 102 to 1,540 s each on 16 vCPUs (AMD EPYC, Intel Xeon).", "HSE06 single point, 4 runs (167 atoms): 429 to 644 s each on 16 vCPUs (AMD EPYC)."]}